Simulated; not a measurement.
{"formula": "Sr2YCu2FeO7", "space_group": "Ima2", "property": "relaxed structure and formation energy", "method": {"name": "r²SCAN+U (U = 3 eV on Cu and 2.5 eV on Fe)", "program": "dft", "known_error": "On oxides, oxysalts and halides of mono- and divalent Cu in our tests, each left out of the fit of its elements' energies, it missed measured formation enthalpies by 0.02 eV per atom on average. Its competing phases and elements may have used any of our builds. Put on one zero, their energies agreed within 0.13 meV per atom in nine of ten, but about one magnetic run in fifty ended in another state."}, "notes": ["A learned potential took the relaxation's first steps, and DFT finished it. No distortion of lower symmetry was looked for, except any that an order of spins or orbitals brings, so the crystal may be unstable against one.", "The hull is built from a list of measured and predicted phases of these elements, in the same method. Most of those were relaxed by a learned potential and then loosely by DFT, which in a few left the potential's cell as it was.", "The energies of the metals with a U, and of O₂, F₂ and Cl₂, each have a shift that is fitted to measured formation enthalpies.", "A label such as O1 counts that element's sites, in the structure's order.", "The relaxed crystal is itself among the listed phases, one from the Materials Project.", "In our tests on ten oxides and oxychlorides of divalent Cu, the gap in r²SCAN with a U missed measured ones by 0.4 eV on average, and was from 1.0 too narrow to 0.4 too wide.", "r²SCAN+U can choose the wrong magnetic order, or give one to a crystal that really has none.", "Where Cu is beyond divalent, the gap and the moments can be false: r²SCAN with a U gave both to LaCuO₃, whose films are paramagnetic metals (Wang et al., arXiv:2504.07369, 2025)."], "caution": "Some of these results are doubtful; see the notes after them.", "values": {"formation_energy_eV_per_atom": -2.329, "energy_above_hull_meV_per_atom": 7, "band_gap_eV": 1.24, "gap_is_direct": false, "least_direct_gap_eV": 1.57, "density_g_per_cm3": 5.49, "volume_Å3_per_atom": 13.01, "magnetic_order": "antiferromagnetic", "kind_of_order_is_decided_in_this_method": true, "net_moment_μB_per_formula_unit": 0.0, "dimensions_of_bonding": 3, "is_polar": true, "nearest_neighbours_Å": {"Fe–O": 1.87, "Cu–O": 1.93, "Y–O": 2.35, "Sr–O": 2.47}, "neighbours": {"Sr": "9 O at 2.47 to 3.09 Å", "Y": "8 O at 2.35 to 2.45 Å [YO₈ cube]", "Cu": "5 O (2 at 1.93, 2 at 1.94 and 1 at 2.35 Å) [CuO₅ square pyramid]", "Fe": "4 O (2 at 1.87 and 2 at 1.91 Å) [FeO₄, with angles of 102, 103, 107 and 137°]", "O1": "2 Fe at 1.91 Å (123° apart) and 2 Sr at 2.47 Å", "O2 and O3": "2 Cu at 1.93 to 1.94 Å (165 to 169° apart), 2 Y at 2.35 to 2.45 Å and 2 Sr at 2.75 to 2.81 Å", "O4": "1 Fe at 1.87 Å, 1 Cu at 2.35 Å and 4 Sr at 2.50 to 3.09 Å"}, "shortest_distances_of_other_pairs_Å": {"Y–Cu": 3.17, "Sr–Cu": 3.2, "Cu–Cu": 3.33, "Fe–Fe": 3.36, "Sr–Fe": 3.36, "Sr–Y": 3.44, "Sr–Sr": 3.73, "Y–Y": 3.84}, "lowest_mixture_of_other_formulas": [{"formula": "Sr2Fe2O5", "space_group": "Ima2", "share_of_atoms": 0.346, "formation_energy_eV_per_atom": -2.415}, {"formula": "SrCuO2", "space_group": "Cmcm", "share_of_atoms": 0.308, "formation_energy_eV_per_atom": -1.993, "structure_is_from": "the Materials Project"}, {"formula": "Y2O3", "space_group": "Ia-3", "share_of_atoms": 0.192, "formation_energy_eV_per_atom": -3.96, "structure_is_from": "the Materials Project"}, {"formula": "CuO", "space_group": "C2/c", "share_of_atoms": 0.154, "formation_energy_eV_per_atom": -0.813, "structure_is_from": "the Materials Project"}], "energy_above_that_mixture_meV_per_atom": 7}, "structure": {"cell": {"a": 22.949, "b": 5.467, "c": 5.391}, "sites": [["Sr", "8c", 0.1498, 0.0138, 0], ["Y", "4a", 0, 0, 0.0033], ["Cu", "8c", 0.0726, 0.5003, 0.0039], ["Fe", "4b", 0.25, 0.5671, 0.956], ["O", "4b", 0.25, 0.6151, 0.6044], ["O", "8c", 0.0613, 0.2454, 0.2497], ["O", "8c", 0.0644, 0.7461, 0.258], ["O", "8c", 0.1744, 0.0407, 0.5223]], "relaxed_in": "r²SCAN+U (U = 3 eV on Cu and 2.5 eV on Fe)", "before_relaxation": {"source": "a calculated one from the Materials Project", "space_group": "Ima2", "cell": {"a": 23.322, "b": 5.525, "c": 5.428}, "sites": [["Sr", "8c", 0.1508, 0.0161, 0], ["Y", "4a", 0, 0, 0.0034], ["Cu", "8c", 0.0708, 0.5012, 0.0046], ["Fe", "4b", 0.25, 0.5663, 0.9621], ["O", "4b", 0.25, 0.6088, 0.6034], ["O", "8c", 0.0614, 0.2435, 0.2488], ["O", "8c", 0.0635, 0.7446, 0.2602], ["O", "8c", 0.1753, 0.0438, 0.5269]]}}, "notes_on_the_results": {"notes": ["Through its 9 O, Sr shares faces with 4 Sr, 1 Y and 4 Cu, edges with 2 Fe, and corners with 5 Sr, 4 Y and 2 Fe. Through its 8 O, Y shares faces with 2 Sr, edges with 4 Y and 8 Cu, and corners with 8 Sr. Through its 5 O, Cu shares faces with 4 Sr, edges with 4 Y, and corners with 4 Cu (Cu–O–Cu 165 to 169°) and 1 Fe. Through its 4 O, Fe shares edges with 4 Sr, and corners with 4 Sr, 2 Cu and 2 Fe (Fe–O–Fe 123°).", "The formation energy is relative to fcc Sr (ferromagnetic in r²SCAN, unlike the real metal; the moments lower that metal by about 8 meV per Sr atom), hcp Y (ferromagnetic in r²SCAN, unlike the real metal; the moments lower that metal by about 40 meV per Y atom), Cu's fitted energy, Fe's fitted energy and O₂'s fitted energy.", "Learned potentials relaxed some other structures of this formula and put them higher, and DFT didn't calculate them, so one may still be lower. The nearest is in space group Pmmm, and is estimated to lie about 30 meV per atom higher.", "In rougher runs, whose k-points may differ, another magnetic order lies only 2.8 meV per Cu or Fe atom above the one that is given, and has a gap in r²SCAN+U that is about 0.3 eV narrower.", "Occupations of the d shells' natural orbitals, out of 1 for each spin, with U = 3 eV on Cu and 2.5 eV on Fe: Cu, majority 1.00 × 3, 0.98, 0.97 and minority 1.00 × 3, 0.97, 0.42; Fe, majority 1.00 × 2, 0.99 × 2, 0.98 and minority 0.26, 0.22, 0.21, 0.15, 0.12.", "The electrons with a U may settle in several states, and this is the lowest that a search found in this cell.", "The band gap is indirect, from the zone-boundary point k = (0.5, 0.5, 0) to the zone-boundary point k = (0, 0.5, 0.5). The least direct gap lies at the zone-boundary point k = (0, 0.5, 0.5). Here k is in the reciprocal axes of the conventional cell."]}, "run_times": {"relaxation_and_ground_state": ["The learned potential PET-OMat, first guess at the structure, which DFT may not use (26 atoms): 11 s on 4 vCPUs (Intel Xeon).", "r²SCAN+U single point, 7 runs (26 atoms): from 30 s (25 k-points, spin-polarised) to 80 s (72 k-points, spin-polarised, light settings) on 4 vCPUs, summing to 5.2 min.", "r²SCAN+U single point, 23 runs (spin-polarised): from 29 s (26 atoms, 72 k-points, light settings) to 3.2 min (52 atoms, 36 k-points, light settings) on 16 vCPUs, summing to 26 min.", "r²SCAN+U search for the lowest filling of the orbitals, 2 runs (26 atoms, 9 k-points, spin-polarised, light settings): 43 s to 2.5 min each on 4 vCPUs.", "r²SCAN+U relaxation (26 atoms, 147 k-points, spin-polarised, 9 steps): 4.0 min on 16 vCPUs (Intel Xeon).", "r²SCAN+U relaxation (26 atoms, 25 k-points, spin-polarised, 7 steps): 7 s on one H100 GPU.", "r²SCAN+U single point with band energies (26 atoms, 147 k-points, bands at 83 k-points, spin-polarised): 2.2 min on 16 vCPUs (Intel Xeon).", "r²SCAN+U single point with band energies (26 atoms, 147 k-points, bands at 36 k-points, spin-polarised): 6 s on one H100 GPU.", "r²SCAN+U single point with band energies (26 atoms, 147 k-points, bands at 8 k-points, spin-polarised): 4.8 min on 4 vCPUs (Intel Xeon Platinum 8488C).", "Together these used 9.4 vCPU-hours and 13 s of an H100."]}}